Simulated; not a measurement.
{"title": "Selective deposition: Ru(EtCp)₂ [bis(ethylcyclopentadienyl)ruthenium] on a layer of the inhibitor SiMe₃(NMe₂) [(dimethylamino)trimethylsilane] on bare Cu(110)", "layer": {"each_molecule_binds_by": "SiMe₃(NMe₂) → SiC₅H₁₄N* + ½ H₂", "molecules_in_the_full_cell": 2, "molecules_per_nm2": 1.9, "note": "The layer is taken as given here, whether or not it would form and last at a process's temperature."}, "notation": "A star marks what is bound to the surface, and an inhibitor's group is written as its formula in square brackets.", "series": [{"series": "Selective deposition: Ru(EtCp)₂ [bis(ethylcyclopentadienyl)ruthenium] on a layer of SiMe₃(NMe₂) [(dimethylamino)trimethylsilane] on each surface", "what_changes": "the surface"}, {"series": "Selective deposition: each precursor on a layer of SiMe₃(NMe₂) [(dimethylamino)trimethylsilane] on bare Cu(110)", "what_changes": "the precursor"}, {"series": "Selective deposition: Ru(EtCp)₂ [bis(ethylcyclopentadienyl)ruthenium] on a layer of each inhibitor on bare Cu(110)", "what_changes": "the inhibitor"}], "method": {"slab": "The slab was cut from the bulk crystal, with 6 atomic layers. The lowest 2 are held at the bulk's places. Learned potentials proposed the layer's packing. For this record DFT relaxed all but the 24 held atoms of the slab's 114 (Cu₇₂Si₂C₁₀H₂₈N₂), in a periodic cell of 10.07 by 10.68 Å at 90° (1.08 nm²) that is 30 Å high. Those atoms and that height are the full layer's.", "dft": "Plane-wave PAW DFT, with a cutoff of 510 eV (around which the plane waves fade out), a 2×2 mesh of k-points shifted from Γ by 0.5 and 0.5 of a step, Gaussian smearing of 0.2 eV and a dipole correction. Each gas is one molecule in a box, at the same cutoff. Structures were converged on r²SCAN+rVV10's own forces, to 0.05 eV/Å, or at worst 0.1, unless a doubt says otherwise, by our optimiser, in which a learned potential only chooses the next point. Each energy is then a single point with a search for lower electronic states, magnetic ones included. The values in optB88-vdW and rev-vdW-DF2 are such single points on r²SCAN+rVV10's structures, and not those methods' own minima or saddles.", "search": "The structures were proposed by the potential PET-MAD (PET-MAD-S 1.6, learned from r²SCAN without spin), with D3(BJ) added. For binding, the whole precursor was dropped on the layer from up to 32 starts, and the lowest were briefly annealed with the layer. A reaction's own start counts as bound too, unless the potential's way in to it has a hump that would hinder it. A lower start behind such a hump is noted, or listed as a reaction if it binds by over 1.8 eV. Each search's energies count from the lowest, in DFT, of a few forms of the layer alone, among them any lower one that it had itself made. These reactions were searched, unless a note says otherwise: the sort that is fastest on the clean face and up to two others, at the roomiest places that the layer leaves, and the likeliest of a few sorts of attack on the inhibitor. For each, the precursor was lowered into the layer from up to 32 starts, held with its bonds half made, and annealed. The lowest structures were climbed to saddles, or scanned along those bonds. Where the top was low, the precursor was also drawn back out by stages, to look for a higher point on its way in. DFT then converged the best path's top and its products, but didn't follow the path between them. A saddle has a negative curvature in DFT along the reacting bonds, and may have soft unstable motions besides. Where none was reached, the top is a structure that springs held, without the springs' energy, which can lie above or below the true saddle. Where the way in has a top too, the values are for the one whose free energy at 500 K is estimated to be higher, and each rate takes whichever is higher by its own method and temperature. A second learned potential also annealed some of the best structures, and its structure is used where DFT found that clearly lower. A lower pose or path, or another reaction altogether, may exist.", "states": "All of these are r²SCAN+rVV10's, unless a key names another method. An atom's number is its place in the cell, and a bonded neighbour is any atom within about 1.3 times the sum of the covalent radii, which at a saddle can be a mere contact. Energies count from the surface before the step, with any arriving gas far away. The dipole is the whole cell's, and is positive where its positive end is on top. The room above a site is the mean distance to the inhibitors' nearest heavy atom from points 1.5, 3 and 4.5 Å above it, each counted up to 6 Å. Positions are those of the precursor and the atoms that hold it, with the vacuum along +z.", "rates": "Rates are by transition-state theory, from each named method's energies on r²SCAN+rVV10's structures, with a value for each temperature. The spread is the range of the methods' logarithms. rev-vdW-DF2 and optB88-vdW are close kin, so their agreement shows little. Gases are ideal, with their translation, rigid rotation, symmetry number and spin. Estimated vibrations come from a rule of ours, which turns a gas's rigid motions into soft vibrations and is fitted to calculated ones, so their prefactors are only typical ones. On 919 calculated states, most of them outside that fit, it misses the free energy's thermal part by 12% on average (about 13-fold in a rate at 280 °C), and by far more with bulky ligands, so it's shifted to match a like calculated state where there is one. For a bulky precursor that is bonded or reacting on an insulator's layer, that shift instead comes from fits of ours to how tightly its structure is held, made on about 4,000 calculated states. With each face left out in turn, they miss those states' thermal part by 5% on average (about threefold in a rate at 250 °C). They're less sure in the most crowded states, and at a top that is no saddle. On a conductor's layer the same fits are used, and are less sure, since they were made on insulators. They're corrected there by half of their mean miss on the clean face, for that precursor or else for others. Every site is taken to cover 0.2 nm², to match the calculated one, to ignore its neighbours and to trap each molecule that strikes it while it's empty. Desorption follows from that by detailed balance. “At once” marks a constant over kT/h, about 10¹³ s⁻¹, where this theory fails and no spread is given. A reaction's rate is how fast an unreacted site is converted for good, if that were its only reaction. A product can fall back until its by-product leaves, or until a further step uses it up, which is assumed to take a second. Only the time that a site spends unreacted is counted, so a rate can exceed that step's. An H atom that splits off an arriving molecule on a metal is assumed not to return. The rate includes the wait for a molecule, so it can't exceed the collisions, and methods that all reach that limit may still differ on the barrier. Tunnelling, other conformers and a weakly bound molecule's free gliding are left out, so the spread isn't the whole error. These are single steps on an ideal face, and not rates of growth."}, "known_errors": ["This method's transition states missed our check against measurements: r²SCAN+rVV10 put 18 of 19, mostly of small molecules on silicon and metals, lower against the gas than experiments do, and was off by 0.38 eV on average (76% of their mean size, or 3.7 decades in a rate at 250 °C), and rev-vdW-DF2 by 0.30 eV (59%). A second check judged r²SCAN+rVV10's mean errors by pass marks that we fixed beforehand. Its measurements are mostly of small molecules, and its desorptions mostly of weakly bound ones, near 200 K. The 55 free-energy barriers to desorption from metals were 22% off, mostly too high, which passes, but is no better than guessing one value for all (rev-vdW-DF2 was 30% off, mostly too low, and misses). Without Au and Ag r²SCAN+rVV10's error is 32%, which would miss. The 31 on bare oxides and graphite were 18% off, which passes (rev-vdW-DF2 was 29% off, and misses). The 20 prefactors of desorption were 1.5 decades off, mostly too high, which only just passes, but is no better than guessing one value for all. The 16 free-energy barriers to a first reaction on metals were 26% off, mostly too low, which misses (rev-vdW-DF2 was 26% off, mostly too low, and misses). The 14 free-energy barriers to a layer's decomposition on metals were 51% off, mostly too high, which misses, and is no better than guessing one value for all (rev-vdW-DF2 was 50% off, and misses). The worst was four times too high, in a perfect layer that left its fragments no free site, and 3 more layers gave no value. The 10 chances that a precursor reacts at a collision were 4.2 decades off, too high in 8, which misses, and is no better than guessing one value for all (rev-vdW-DF2 was 4.0 decades off, too high in 8, and misses). About half of those references are our estimates from the dose that saturates a face, whereas the calculation is for its best site. The 12 chances that H₂ or CH₄ reacts at a collision with a metal were 1.6 decades off, too high in 12, which passes (rev-vdW-DF2 was 1.0 decades off, too high in 10, and passes). The 43 full layers' densities were 27% off, which misses. On metals the outcome was right for 42 of 43 molecules that react on heating, and 18 of 27 that leave whole, which misses. Another 5 of its slowest cases hadn't ended. No rate was checked for a precursor of Mo, Ru or Hf, on a native oxide, or for any precursor on a layer.", "The layer is one packing in a small periodic cell, on an ideal slab, and a missing molecule repeats in every cell. A real layer has a range of gaps, and boundaries and dirt, and can spread aside to make room. A co-reactant can also change it, as by hydrolysing a silane's remaining ligands. So these numbers don't say whether a real film grows. No barrier in a layer has been checked against a measurement.", "Forty cases on layers were searched again, from another seed and with twice the effort. In r²SCAN+rVV10, 76 bound states moved by 0.06 eV on average (5% of the binding), and three were lower by 0.2 to 0.9 eV. 126 reactions' tops moved by 0.15 eV (13% of their mean distance from the gas's level): 12 were lower by 0.2 to 1.3 eV, and 14 higher by 0.2 to 1.0. So the fastest rate at 250 °C moved over a hundredfold on 17 of 75 faces. Both searches share their potentials and their rules for sites, and can miss the same path.", "Outside the rates, energies are electronic ones, extrapolated to no smearing, with no zero-point, thermal or entropy terms and no spin–orbit coupling. They hold for this slab and coverage, and the slab's size wasn't varied for this case.", "These are calculated steps on ideal slabs, and no forecast of whether or where a film grows, even where the methods agree. A rule that we built on such steps called 22 of 50 published cases of selective deposition rightly (44%), where always saying “no selectivity” gets 25."], "on_the_full_layer": {"the_layer_alone": {"room_above_the_roomiest_site_Å": 3.1, "work_function_eV": 3.14, "dipole_e_Å": 0.73}, "binding": {"value": {"quantity": "adsorption energy of the whole precursor, which is negative where it binds", "eV": {"r²SCAN+rVV10": -0.84, "optB88-vdW": -1.0, "rev-vdW-DF2": -0.7}, "agreement": "The slab's 3 methods with dispersion agree on the sign, and span 0.30 eV, or 36% of r²SCAN+rVV10's value."}, "held_by": "no bond or hydrogen bond, going by distances", "shortest_distances_Å": {"its H to an inhibitor's H": 2.04}, "height_of_its_Ru_above_the_undisturbed_layer's_highest_heavy_atom_Å": 1.2, "bader_charge_of_the_bound_molecule_e": 0.0}, "reactions": [{"sort": "scission of one of its C–H bonds", "equation": "Ru(EtCp)₂ → C₁₄H₁₇Ru* + H*, by C–H scission", "outcome": "DFT converged a saddle, which in the learned potential leads from the whole precursor to the products. On the way in between the inhibitors, the potential found no hump that lay above both its own top of the reaction and a level 1.1 eV under the gas.", "values": [{"quantity": "energy of the saddle, from the layer and the gas apart", "eV": {"r²SCAN+rVV10": 1.09, "optB88-vdW": 1.13, "rev-vdW-DF2": 1.33}, "agreement": "The slab's 3 methods with dispersion agree on the sign, and span 0.24 eV, or 22% of r²SCAN+rVV10's value."}, {"quantity": "barrier, from the bound precursor to the saddle", "eV": {"r²SCAN+rVV10": 1.93, "optB88-vdW": 2.13, "rev-vdW-DF2": 2.02}, "agreement": "The slab's 3 methods with dispersion span 0.20 eV, or 10% of r²SCAN+rVV10's value."}, {"quantity": "that top less the same reaction's on the clean face, each from its own reactants apart, in its own cell and at its own best site, which needn't be the same one", "eV": {"r²SCAN+rVV10": 1.53, "optB88-vdW": 1.21, "rev-vdW-DF2": 1.27}, "agreement": "The slab's 3 methods with dispersion agree on the sign, and span 0.32 eV, or 21% of r²SCAN+rVV10's value."}, {"quantity": "reaction energy with all the products on the surface, from the layer and the gas apart", "eV": {"r²SCAN+rVV10": 0.04, "optB88-vdW": 0.26, "rev-vdW-DF2": 0.46}, "agreement": "The slab's 3 methods with dispersion agree on the sign, and span 0.42 eV, about a value near zero."}], "states": [{"state": "the reaction's top", "energy_eV": 1.09, "lengths_Å": {"C119–H126": 1.85, "H126–Cu62": 1.56, "C119–Cu62": 2.16}, "height_of_its_Ru_above_the_undisturbed_layer's_highest_heavy_atom_Å": 1.9, "bonded_neighbours_Å": {"Cu62": "H126 1.56, C119 2.16, Cu71 2.48, Cu53 2.52, Cu50 2.54, Cu65 2.55, Cu42 2.57, Cu54 2.59, Cu51 2.60", "C119": "H128 1.09, H127 1.09, C118 1.52, Cu62 2.16", "H126": "Cu62 1.56, Cu71 1.69"}, "bader_charges_e": {"Cu62": 0.24, "C119": -0.17, "H126": -0.14}, "work_function_eV": 3.11, "dipole_e_Å": 0.74}, {"state": "the products on the surface", "energy_eV": 0.04, "lengths_Å": {"C119–H126": 5.35, "H126–Cu62": 5.44, "C119–Cu62": 2.1}, "height_of_its_Ru_above_the_undisturbed_layer's_highest_heavy_atom_Å": 1.6, "bonded_neighbours_Å": {"Cu62": "C119 2.10, Cu71 2.37, Cu65 2.51, Cu51 2.54, Cu54 2.55, Cu50 2.55, Cu42 2.56, Cu53 2.57", "C119": "H128 1.10, H127 1.11, C118 1.53, Cu62 2.10, Cu71 2.27", "H126": "Cu69 1.64, Cu72 1.65"}, "bader_charges_e": {"Cu62": 0.22, "C119": -0.31, "H126": -0.34}, "work_function_eV": 3.25, "dipole_e_Å": 0.65}], "positions_Å": {"the reaction's top": "Cu62 7.52 3.46 12.40; Cu71 5.06 3.57 12.13; Ru115 6.28 3.24 18.82; C116 5.64 1.85 17.27; C117 6.82 2.54 16.81; C118 6.93 3.43 15.61; C119 6.83 2.68 14.30; C120 7.87 2.22 17.73; C121 7.36 1.36 18.74; C122 5.98 1.12 18.45; H123 4.67 1.86 16.80; H124 6.15 4.19 15.68; H125 7.88 3.97 15.69; H126 6.29 4.05 13.17; H127 5.87 2.18 14.18; H128 7.60 1.92 14.18; H129 8.88 2.60 17.65; H130 7.92 0.94 19.57; H131 5.31 0.49 19.03; C132 6.69 4.35 20.65; C133 6.92 5.20 19.52; C134 8.19 5.92 19.20; C135 8.31 7.24 19.96; C136 5.67 5.33 18.83; C137 4.69 4.56 19.51; C138 5.32 3.95 20.64; H139 7.43 4.05 21.37; H140 9.04 5.27 19.44; H141 8.23 6.10 18.12; H142 8.32 7.07 21.03; H143 7.47 7.90 19.73; H144 9.23 7.77 19.69; H145 5.51 5.93 17.94; H146 3.65 4.46 19.23; H147 4.84 3.30 21.36"}}, {"sort": "scission of its Ru–EtCp bond", "equation": "Ru(EtCp)₂ → Ru(EtCp)* + EtCp*"}, {"sort": "an attack at the N that anchors the inhibitor, with a ligand going to the face's Cu", "equation": "[C₅H₁₄NSi]* + Ru(EtCp)₂ → EtCp* + [C₅H₁₄NSi]Ru(EtCp)*", "outcome": "Its products didn't keep their bonds as DFT relaxed them."}], "rates": {"celsius": [150, 250, 350], "gas_pressure_Pa": 10, "log10_collisions_with_a_site_per_second": [4.2, 4.1, 4.1], "the_whole_molecule": {"vibrations": "estimated", "entropy_of_adsorption_J_per_mol_K_at_250_C_and_1_bar": -198, "desorption": {"log10_prefactor_per_second_at_250_C": 18.2, "arrhenius_activation_energy_eV_at_250_C": {"r²SCAN+rVV10": 0.73, "rev-vdW-DF2": 0.58, "optB88-vdW": 0.89}, "log10_rate_constant_per_second": {"r²SCAN+rVV10": [9.6, 11.2, 12.4], "rev-vdW-DF2": [11.3, 12.6, "at once"], "optB88-vdW": [7.6, 9.7, 11.0], "spread": [3.7, 2.9, null]}}, "log10_share_of_sites_taken_if_it_did_not_react": {"r²SCAN+rVV10": [-5.4, -7.1, -8.3], "rev-vdW-DF2": [-7.1, -8.5, -9.4], "optB88-vdW": [-3.5, -5.5, -6.9], "spread": [3.6, 3.0, 2.5]}}, "reactions": [{"equation": "Ru(EtCp)₂ → C₁₄H₁₇Ru* + H*, by C–H scission", "note": "By r²SCAN+rVV10 at 150 °C its H could return within a second, so its rate holds only if that H is carried off.", "vibrations": "estimated", "over_its_transition_state_from_the_bound_molecule": {"log10_prefactor_per_second_at_250_C": 12.7, "arrhenius_activation_energy_eV_at_250_C": {"r²SCAN+rVV10": 1.76, "rev-vdW-DF2": 1.85, "optB88-vdW": 1.96}, "log10_rate_constant_per_second": {"r²SCAN+rVV10": [-8.3, -4.3, -1.5], "rev-vdW-DF2": [-9.3, -5.1, -2.3], "optB88-vdW": [-10.6, -6.1, -3.1], "spread": [2.3, 1.8, 1.6]}}, "log10_reverse_rate_constant_per_second": {"r²SCAN+rVV10": [0.5, 2.8, 4.4], "rev-vdW-DF2": [2.7, 4.6, 5.9], "optB88-vdW": [2.7, 4.6, 5.9], "spread": [2.2, 1.8, 1.5]}, "log10_chance_that_a_colliding_molecule_reacts_before_it_leaves": {"r²SCAN+rVV10": [-17.8, -15.5, -13.9], "rev-vdW-DF2": [-20.6, -17.7, -15.8], "optB88-vdW": [-18.2, -15.8, -14.2], "spread": [2.8, 2.2, 1.9]}, "log10_rate_per_site_per_second_if_it_were_the_only_reaction": {"r²SCAN+rVV10": [-13.6, -11.4, -9.8], "rev-vdW-DF2": [-16.4, -13.6, -11.7], "optB88-vdW": [-14.0, -11.7, -10.1], "spread": [2.8, 2.2, 1.9]}}, {"equation": "Ru(EtCp)₂ → Ru(EtCp)* + EtCp*"}]}}, "on_the_layer_with_one_molecule_missing": {"the_layer_alone": {"room_above_the_roomiest_site_Å": 5.0, "work_function_eV": 3.5, "dipole_e_Å": 0.55}, "binding": {"value": {"quantity": "adsorption energy of the whole precursor, which is negative where it binds", "eV": {"r²SCAN+rVV10": -1.42, "optB88-vdW": -1.36, "rev-vdW-DF2": -1.07}, "agreement": "The slab's 3 methods with dispersion agree on the sign, and span 0.35 eV, or 25% of r²SCAN+rVV10's value."}, "held_by": "bonding of its C to the face's Cu", "shortest_distances_Å": {"its C to the face's Cu": 2.29}, "height_of_its_Ru_above_the_undisturbed_layer's_highest_heavy_atom_Å": -0.3, "bader_charge_of_the_bound_molecule_e": -0.07}, "reactions": [{"sort": "scission of one of its C–H bonds", "equation": "Ru(EtCp)₂ → C₁₄H₁₇Ru* + H*, by C–H scission", "outcome": "DFT converged a saddle, which in the learned potential leads from the whole precursor to the products. On the way in between the inhibitors, the potential found no hump that lay above both its own top of the reaction and a level 1.1 eV under the gas.", "values": [{"quantity": "energy of the saddle, from the layer and the gas apart", "eV": {"r²SCAN+rVV10": -0.25, "optB88-vdW": -0.1, "rev-vdW-DF2": 0.16}, "agreement": "The slab's 3 methods with dispersion disagree on the sign, and span 0.41 eV, or 164% of r²SCAN+rVV10's value."}, {"quantity": "barrier, from the bound precursor to the saddle", "eV": {"r²SCAN+rVV10": 1.17, "optB88-vdW": 1.26, "rev-vdW-DF2": 1.23}, "agreement": "The slab's 3 methods with dispersion span 0.09 eV, or 8% of r²SCAN+rVV10's value."}, {"quantity": "that top less the same reaction's on the clean face, each from its own reactants apart, in its own cell and at its own best site, which needn't be the same one", "eV": {"r²SCAN+rVV10": 0.19, "optB88-vdW": -0.02, "rev-vdW-DF2": 0.1}, "agreement": "The slab's 3 methods with dispersion lie on both sides of zero, and span 0.21 eV, or 111% of r²SCAN+rVV10's value."}, {"quantity": "reaction energy with all the products on the surface, from the layer and the gas apart", "eV": {"r²SCAN+rVV10": -1.44, "optB88-vdW": -1.1, "rev-vdW-DF2": -0.85}, "agreement": "The slab's 3 methods with dispersion agree on the sign, and span 0.59 eV, or 41% of r²SCAN+rVV10's value."}], "states": [{"state": "the reaction's top", "energy_eV": -0.25, "lengths_Å": {"C115–H124": 1.56, "H124–Cu65": 1.56, "C115–Cu65": 2.0}, "height_of_its_Ru_above_the_undisturbed_layer's_highest_heavy_atom_Å": -1.2, "bonded_neighbours_Å": {"Cu65": "H124 1.56, C115 2.00, Cu68 2.48, Cu56 2.48, Cu45 2.52, Cu53 2.53, Cu62 2.54, Cu57 2.55, Cu54 2.61", "C115": "C112 1.44, C116 1.45, Cu65 2.00, Ru94 2.23", "H124": "Cu65 1.56"}, "bader_charges_e": {"Cu65": 0.21, "C115": -0.3, "H124": -0.05}, "work_function_eV": 2.94, "dipole_e_Å": 0.86}, {"state": "the products on the surface", "energy_eV": -1.44, "lengths_Å": {"C115–H124": 2.99, "H124–Cu65": 1.71, "C115–Cu65": 2.09}, "height_of_its_Ru_above_the_undisturbed_layer's_highest_heavy_atom_Å": -1.4, "bonded_neighbours_Å": {"Cu65": "H124 1.71, C115 2.09, Cu68 2.43, Cu57 2.47, Cu54 2.50, Cu56 2.55, Cu45 2.57, Cu62 2.62, Cu53 2.66", "C115": "C112 1.46, C116 1.46, Cu68 2.04, Cu65 2.09, Ru94 2.26", "H124": "Cu62 1.66, Cu65 1.71, Cu54 1.80"}, "bader_charges_e": {"Cu65": 0.27, "C115": -0.39, "H124": -0.32}, "work_function_eV": 2.95, "dipole_e_Å": 0.85}], "positions_Å": {"the reaction's top": "Cu65 0.06 3.52 12.34; Ru94 1.91 3.30 15.52; C95 3.31 1.77 14.78; C96 2.50 1.20 15.81; C97 1.59 0.03 15.65; C98 2.25 -1.33 15.85; C99 2.76 1.95 17.00; C100 3.71 2.98 16.70; C101 4.05 2.86 15.32; H102 3.37 1.41 13.76; H103 1.18 0.07 14.63; H104 0.74 0.14 16.33; H105 2.71 -1.42 16.84; H106 1.51 -2.13 15.75; H107 3.02 -1.50 15.09; H108 2.30 1.78 17.96; H109 4.10 3.71 17.39; H110 4.76 3.47 14.77; C111 0.31 4.29 16.58; C112 -0.27 3.56 15.49; C113 -1.37 2.55 15.64; C114 -2.63 3.15 16.24; C115 0.25 4.08 14.25; C116 1.15 5.15 14.62; C117 1.18 5.28 16.04; H118 0.11 4.13 17.63; H119 -1.03 1.71 16.26; H120 -1.59 2.15 14.64; H121 -2.44 3.59 17.22; H122 -3.03 3.94 15.59; H123 -3.41 2.40 16.35; H124 -1.02 4.06 13.34; H125 1.72 5.76 13.92; H126 1.78 5.99 16.60"}}], "not_searched": ["No further reaction was searched, since in the learned potential the precursor reacts freely with the face itself."], "rates": {"celsius": [150, 250, 350], "gas_pressure_Pa": 10, "log10_collisions_with_a_site_per_second": [4.2, 4.1, 4.1], "the_whole_molecule": {"vibrations": "estimated", "entropy_of_adsorption_J_per_mol_K_at_250_C_and_1_bar": -186, "desorption": {"log10_prefactor_per_second_at_250_C": 17.6, "arrhenius_activation_energy_eV_at_250_C": {"r²SCAN+rVV10": 1.36, "rev-vdW-DF2": 1.01, "optB88-vdW": 1.3}, "log10_rate_constant_per_second": {"r²SCAN+rVV10": [1.4, 4.6, 6.6], "rev-vdW-DF2": [5.5, 7.9, 9.4], "optB88-vdW": [2.1, 5.1, 7.1], "spread": [4.1, 3.3, 2.8]}}, "log10_share_of_sites_taken_if_it_did_not_react": {"r²SCAN+rVV10": [0.0, -0.6, -2.5], "rev-vdW-DF2": [-1.4, -3.7, -5.3], "optB88-vdW": [0.0, -1.0, -3.0], "spread": [1.4, 3.1, 2.8]}}, "reactions": [{"equation": "Ru(EtCp)₂ → C₁₄H₁₇Ru* + H*, by C–H scission", "note": "By r²SCAN+rVV10 at 250 °C its H could return within a second, so its rate holds only if that H is carried off.", "vibrations": "estimated", "over_its_transition_state_from_the_bound_molecule": {"log10_prefactor_per_second_at_250_C": 12.4, "arrhenius_activation_energy_eV_at_250_C": {"r²SCAN+rVV10": 1.05, "rev-vdW-DF2": 1.11, "optB88-vdW": 1.14}, "log10_rate_constant_per_second": {"r²SCAN+rVV10": [-0.1, 2.3, 3.9], "rev-vdW-DF2": [-0.8, 1.8, 3.5], "optB88-vdW": [-1.1, 1.5, 3.2], "spread": [1.0, 0.8, 0.7]}}, "log10_reverse_rate_constant_per_second": {"r²SCAN+rVV10": [-0.7, 1.9, 3.8], "rev-vdW-DF2": [1.6, 3.8, 5.3], "optB88-vdW": [1.7, 3.9, 5.4], "spread": [2.4, 2.0, 1.6]}, "log10_chance_that_a_colliding_molecule_reacts_before_it_leaves": {"r²SCAN+rVV10": [-1.5, -2.3, -2.7], "rev-vdW-DF2": [-6.3, -6.1, -5.9], "optB88-vdW": [-3.2, -3.6, -3.9], "spread": [4.8, 3.8, 3.2]}, "log10_rate_per_site_per_second": {"r²SCAN+rVV10": [-0.1, 1.7, 1.4], "rev-vdW-DF2": [-2.1, -2.0, -1.9], "optB88-vdW": [-1.1, 0.5, 0.2], "spread": [2.0, 3.7, 3.3]}}]}}, "run_times": ["annealing of the layer with the learned potential PET-MAD and D3(BJ), 2 runs (93 to 114 atoms): 287 to 329 s each on 16 vCPUs (AMD EPYC, Intel Xeon).", "search for the precursor's poses on the layer with the learned potential PET-MAD and D3(BJ), 2 runs (126 to 147 atoms): 771 to 803 s each on 16 vCPUs (AMD EPYC, Intel Xeon).", "search for the precursor's reaction in the layer with the learned potential PET-MAD and D3(BJ), 4 runs (126 to 147 atoms): 2,058 to 2,389 s each on 16 vCPUs (AMD EPYC, Intel Xeon).", "r²SCAN+rVV10 relaxation of a molecule in the DFT code, with the learned potential PET-MAD choosing the steps (33 atoms): 253 s on 16 vCPUs (AMD EPYC).", "r²SCAN+rVV10 single point of a molecule in the DFT code, with a search for lower electronic states (33 atoms): 33 s on 16 vCPUs (AMD EPYC).", "r²SCAN+rVV10 relaxation, with the learned potential PET-MAD choosing the steps, 12 runs (93 to 147 atoms): 82 to 536 s each on 16 vCPUs (AMD EPYC, Intel Xeon).", "anneals by molecular dynamics, and relaxations with a learned potential, and not DFT, 6 runs (126 to 147 atoms): 128 to 216 s each on one shared H100.", "r²SCAN+rVV10 single point, with a search for lower electronic states, 9 runs (93 to 147 atoms): 482 to 1,619 s each on 16 vCPUs (AMD EPYC, Intel Xeon).", "r²SCAN+rVV10 search for a saddle in the DFT code, with the learned potential PET-MAD choosing the steps, 4 runs (126 to 147 atoms): 188 to 737 s each on 16 vCPUs (AMD EPYC, Intel Xeon).", "r²SCAN+rVV10 held relaxation, with the learned potential PET-MAD choosing the steps (147 atoms): 519 s on 16 vCPUs (Intel Xeon).", "rev-vdW-DF2 single point, with a search for lower electronic states, 9 runs (93 to 147 atoms): 260 to 841 s each on 16 vCPUs (AMD EPYC, Intel Xeon).", "optB88-vdW single point, with a search for lower electronic states, 9 runs (93 to 147 atoms): 368 to 1,450 s each on 16 vCPUs (AMD EPYC, Intel Xeon).", "rev-vdW-DF2 single point of a molecule in the DFT code, with a search for lower electronic states (33 atoms): 31 s on 16 vCPUs (Intel Xeon).", "optB88-vdW single point of a molecule in the DFT code, with a search for lower electronic states (33 atoms): 23 s on 16 vCPUs (AMD EPYC)."]}